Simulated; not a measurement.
{"formula": "Ho2OSeF2", "space_group": "P6_3/m", "property": "refractive index and optical absorption", "method": {"name": "r²SCAN by independent particles, moved to HSE06's gap, without excitons, local fields, phonons or spin–orbit coupling", "program": "our DFT code", "known_error": "We have no test with 4f electrons held in the core, and in our tests on 54 other crystals with direct gaps over 1.2 eV, it missed the refractive index measured below the gap by 3% on average."}, "notes": ["The 4f electrons of Ho are held in the core, so every transition from or to them is missing, and the real crystal can absorb light below these onsets.", "The onsets share the error of HSE06's gap. In our tests on six semiconductors with 4f electrons in the core, HSE06's gap was narrower than the measured one, mostly an edge of absorption, by 0.35 eV on average and by up to 0.6.", "The remaining notes are on the crystal's structure and ground state.", "Ho is calculated as trivalent, with its 4f electrons held in the core, so their moment and levels are left out. Its PAW file is pslibrary's, regenerated with an added f projector that was set by agreement with VASP.", "The gap in r²SCAN is usually too narrow, but the 4f levels that are left out, above all Pr's and Tb's, can really lie inside a wide gap, and make the real one narrower still."], "structure": {"cell": {"a": 13.227, "c": 3.692}, "sites": [["Ho", "6h", 0.0553, 0.2886, 0.25], ["Ho", "6h", 0.1165, 0.6028, 0.25], ["O", "6h", 0.4265, 0.0143, 0.25], ["Se", "6h", 0.4872, 0.2809, 0.25], ["F", "6h", 0.0662, 0.752, 0.25], ["F", "6h", 0.207, 0.1057, 0.25]], "relaxed_in": "r²SCAN", "starting_structure": "a calculated one from the Materials Project"}, "values": {"refractive_index_at_long_wavelengths": 2.12, "electronic_permittivity": 4.49, "refractive_index_at_589_nm": 2.18, "refractive_index_at_589_nm_by_polarisation": {"across c": 2.14, "along c": 2.27}, "birefringence_at_long_wavelengths": 0.106, "birefringence_at_589_nm": 0.128, "abbe_number": 24, "onset_of_direct_absorption_at_1_per_μm_eV": 4.19, "onset_above_band_gap_eV": 0.32, "onset_of_direct_absorption_at_10_per_μm_eV": 4.36, "direct_absorption_at_589_nm_per_μm": 0, "efficiency_of_an_ideal_solar_cell_0.5_μm_thick_by_direct_absorption_percent": 0.0}, "ground_state": {"method": "r²SCAN", "program": "our DFT code", "energy_above_hull_meV_per_atom": 0, "magnetic_order_without_4f_moments": "none"}, "notes_on_the_results": {"notes": ["Every transition is moved up by 0.49 eV, which makes the least direct gap 3.90 eV, as in HSE06. That is also its band gap, to within 0.02 eV.", "The transition across r²SCAN's least direct gap, at Γ, is forbidden or nearly so: its Kane energy 2|p|²/m is under 0.01 eV. The first transition at that point whose mean Kane energy is 1 eV or more lies 0.39 eV higher.", "Some polarisation reaches 1 per μm at 4.06 eV, and at 4.28 eV all of them do, a spread of 0.22 eV. By axis, it is first reached at 4.28 eV across c and 4.06 eV along c. In between, the strongest absorption falls back to 1.1 per μm, at 4.14 eV.", "Up to 11 eV, the mean ε₂, smoothed by 0.1 eV, has a peak of 7.2 at 6.2 eV."]}, "run_times": {"this_property": ["Our DFT code, HSE06 single point with band energies (36 atoms, 20 k-points, bands at 6 k-points): 11 min on 16 vCPUs (AMD EPYC).", "Our DFT code, r²SCAN single point with independent-particle optics (36 atoms, 72 k-points, 350 bands, k·p interpolation between the k-points): 1.8 min on 16 vCPUs (AMD EPYC).", "Our DFT code, r²SCAN single point with independent-particle optics (36 atoms, 72 k-points, 1 k-point for the optics, 119 empty bands): 23 s on 16 vCPUs (AMD EPYC).", "Together these used 3.5 vCPU-hours."]}}